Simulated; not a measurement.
{"material": "amorphous W₃₇Mo₂₆Fe₂₀Si₁₇", "nominal_atomic_percent": {"Fe": 20.0, "Mo": 26.0, "Si": 17.0, "W": 37.0}, "how_its_cells_were_made": "The learned potential PET-OMat-S 1.0 cooled 6 melts of about 100 atoms (starting temperature 2600 to 3100 K) at 29 to 34 K/ps, with its pressure corrected to DFT's, to 45% of their starting temperature, and then to 300 K in a few ps. VASP, in r²SCAN at one k-point, with collinear spin from a ferromagnetic start, then relaxed each glass's atoms and volume at 0 K. So fast a quench leaves more disorder than a real glass has, and the composition may really crystallise or unmix.", "cell": "Number 1 of 6. One cell's values scatter about the glass's.", "atoms_in_the_cell": {"Fe": 20, "Mo": 26, "Si": 17, "W": 37}, "structure": {"method": "A learned potential's quench, relaxed in r²SCAN by VASP.", "cubic_cell_side_angstrom": 11.343, "positions_angstrom": {"Fe": [[2.37, 3.44, 10.79], [1.49, 0.51, 3.97], [1.64, 9.07, 3.61], [6.12, 6.19, 11.2], [7.4, 1.95, 8.81], [11.24, 2.54, 5.05], [0.62, 8.16, 9.77], [6.85, 3.8, 2.08], [8.18, 4.15, 7.56], [2.15, 3.03, 3.96], [10.86, 6.03, 1.51], [3.69, 5.59, 4.26], [5.8, 9.22, 10.08], [8.69, 3.61, 10.1], [10.75, 1.44, 3.02], [8.69, 0.09, 7.4], [0.91, 4.02, 7.12], [4.48, 3.62, 3.0], [9.37, 0.79, 5.06], [4.33, 7.67, 10.93]], "Mo": [[7.86, 7.94, 10.25], [1.8, 6.58, 2.88], [7.23, 4.84, 5.37], [3.15, 5.8, 7.23], [4.03, 5.11, 9.98], [5.61, 6.85, 8.71], [4.11, 1.2, 4.4], [6.46, 2.26, 4.23], [5.88, 10.55, 3.17], [4.25, 5.94, 1.56], [4.53, 9.99, 1.07], [11.03, 7.28, 3.97], [1.4, 5.14, 5.07], [2.09, 4.26, 1.77], [0.03, 0.01, 7.24], [5.87, 11.07, 8.11], [7.05, 8.94, 7.54], [10.11, 2.33, 7.3], [4.92, 1.6, 6.86], [2.48, 7.76, 5.66], [8.14, 1.04, 2.7], [8.19, 10.78, 9.7], [4.31, 8.0, 3.48], [5.46, 1.34, 1.61], [4.09, 9.0, 8.01], [8.39, 5.56, 0.52]], "Si": [[8.99, 6.96, 5.15], [2.69, 7.24, 9.16], [5.96, 5.89, 3.45], [6.45, 3.93, 10.69], [5.61, 0.07, 10.64], [2.83, 8.31, 1.43], [8.94, 3.19, 4.07], [4.34, 3.4, 0.67], [1.41, 5.08, 9.2], [0.32, 9.11, 5.75], [7.75, 5.55, 9.38], [7.56, 2.22, 6.48], [9.92, 9.24, 10.79], [1.44, 9.36, 8.03], [2.91, 1.69, 2.16], [3.39, 10.44, 3.35], [8.28, 9.9, 3.26]], "W": [[10.73, 10.22, 3.46], [8.65, 5.68, 3.05], [5.3, 6.78, 6.02], [0.26, 6.84, 7.35], [9.15, 8.12, 1.65], [4.94, 2.19, 9.69], [9.92, 1.58, 10.03], [9.92, 11.3, 0.99], [0.33, 8.53, 1.15], [2.89, 0.2, 8.51], [2.65, 9.51, 10.46], [1.54, 10.84, 1.52], [10.23, 6.7, 10.26], [2.45, 10.56, 5.96], [7.35, 10.24, 0.77], [0.89, 2.19, 9.13], [7.57, 1.65, 0.09], [3.04, 0.91, 11.06], [11.17, 4.24, 3.13], [9.21, 9.45, 5.72], [10.33, 4.66, 8.54], [4.18, 3.71, 5.67], [3.11, 3.26, 8.22], [6.97, 8.14, 4.52], [1.8, 6.39, 0.04], [9.4, 3.11, 1.41], [10.14, 4.88, 5.75], [8.55, 6.86, 7.51], [6.54, 7.79, 1.7], [0.6, 1.93, 0.79], [7.04, 11.13, 5.46], [1.92, 1.83, 6.3], [10.07, 9.07, 8.22], [11.18, 4.2, 11.1], [4.88, 9.66, 5.58], [5.76, 4.24, 7.76], [0.42, 10.94, 10.14]]}}, "density": {"method": "The volume that VASP's r²SCAN gave after the learned potential's quench.", "known_error": "Against 31 measured amorphous metals it was 3% high on average, and its root-mean-square error in a change was 9%.", "g_per_cm3": 12.4}}